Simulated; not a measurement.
{"formula": "Cs3Pu2ZrSe6", "space_group": "C2/m", "property": "Bader charges", "method": {"name": "r²SCAN+rVV10, with Bader's analysis of the density", "program": "our DFT code", "known_error": "In our tests on over 100 crystals, our DFT code's and VASP's mean charges of an element differed by 0.01 e in the median, and by about 0.3 e at most, in perchlorates, where our DFT code's match a calculation with all the electrons."}, "notes": ["A Bader charge is not an oxidation state: in a salt it's usually smaller, and in an alloy it also counts how the atoms share the space.", "Our own script averages the atoms' charges, and gives any maximum of the density on a bond between two like atoms of a non-metal or metalloid to those atoms.", "Electrons between the atoms, as in an electride, count as an atom's unless the density has a maximum there.", "The values leave out spin–orbit coupling.", "The remaining notes are on the crystal's structure and ground state.", "A partly filled 5f shell has several states in r²SCAN, and a calculation can end in one that is up to 0.1 eV per atom above the lowest, with another gap and another ranking of the magnetic orders. In our tests, r²SCAN's volumes for metals with moments on plutonium ran from 6% too small to 10% too large.", "The ground state's moments on plutonium are the spins alone, without the orbital moments that spin–orbit coupling brings. The real moments on plutonium, and their order, may be quite different, and in many such metals they vanish.", "DFT can miss strong correlation in the 5f bands of plutonium, so the real states at the Fermi level may be quite different.", "r²SCAN+rVV10 can give a metal moments that are too large, or that the real one lacks, and can choose the wrong order."], "caution": "The crystal's structure or ground state is in some doubt; see the notes after the results.", "structure": {"cell": {"a": 7.267, "b": 12.726, "c": 8.646, "beta": 106.55}, "sites": [["Cs", "2a", 0, 0, 0], ["Cs", "4g", 0, 0.3283, 0], ["Pu", "4h", 0, 0.1659, 0.5], ["Zr", "2d", 0, 0.5, 0.5], ["Se", "4i", 0.2483, 0, 0.6887], ["Se", "8j", 0.2179, 0.3441, 0.6857]], "relaxed_in": "r²SCAN+rVV10", "starting_structure": "a calculated one from the Alexandria database"}, "values": {"mean_charges_e": {"Cs": 0.76, "Pu": 1.65, "Zr": 1.99, "Se": -1.26}, "mean_basin_volumes_Å3": {"Cs": 36.7, "Pu": 22.4, "Zr": 14.6, "Se": 35.6}}, "ground_state": {"method": "r²SCAN+rVV10", "program": "our DFT code", "energy_above_hull_meV_per_atom": 28, "magnetic_order": "ferromagnetic", "kind_of_order_is_decided_in_this_method": false}, "notes_on_the_results": {"notes": ["The remaining notes are on the crystal's structure and ground state.", "The magnetic order is undecided, since the lowest states are too close to rank with confidence."]}, "run_times": {"this_property": ["Our DFT code, r²SCAN+rVV10 single point with Bader charges (12 atoms, 240 k-points, spin-polarised): 4.5 min on 16 vCPUs (Intel Xeon)."]}}